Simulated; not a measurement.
{"formula": "NbWB2", "space_group": "Amm2", "property": "optical response and colour of a metal", "method": {"name": "r²SCAN", "program": "dft", "known_error": "In our tests on 21 metals, its reflectance near 633 nm missed the measured one by 4 percentage points in the median, but by 19 to 28 in copper, TiN and AuAl₂, and in an earlier test by 38 in VN."}, "notes": ["The spectrum is that of independent particles, without local fields or spin–orbit coupling. The free electrons' damping isn't calculated, but taken as 0.1 eV. The transitions between bands are smeared by 0.1 eV, and their lifetimes, which would smooth peaks and dips, are left out.", "A reflectance is a flat surface's at normal incidence, and the colour is that of its mirror reflection in daylight. They and ε are means over polarisations. The film is free-standing and has that mean ε, and the sunlight is AM1.5G. The sphere is far smaller than the wavelength, and a value for a range is a mean over photon energy.", "The lowest plasmon is taken as the first energy at which ε₁ rises through zero with an ε₂ under 2, or under 5 if that zero is sharp."], "values": {"unscreened_plasma_energy_of_free_electrons_eV": 6.25, "least_unscreened_plasma_energy_over_polarisations_eV": 5.53, "polarisation_of_plasmon_and_onset": "along c", "lowest_plasmon_eV": null, "interband_onset_eV": null, "reflectance_percent": {"450 nm": 48, "550 nm": 51, "633 nm": 54, "650 nm": 55}, "permittivity_at_633_nm": {"ε1": -1.0, "ε2": 18}, "interband_ε2": {"0.5 eV": 39, "0.75 eV": 44, "1 eV": 34, "1.25 eV": 26, "1.5 eV": 27, "2 eV": 17, "3 eV": 15, "5 eV": 15}, "plasmonic_quality_−ε1/ε2_at_633_nm": 0.06, "colour_CIELAB": {"L*": 77, "a*": 2, "b*": 3, "C*": 4}, "sunlight_absorbed_by_an_opaque_piece_percent": 39, "daylight_through_a_10_nm_film_percent": 25, "width_of_hyperbolic_range_eV": 0.0, "absorption_of_a_small_sphere_in_water_um2_per_um3": {"400 to 700 nm": 15, "700 to 1350 nm": 4.8}, "mean_interband_ε2_from_800_to_2500_nm": 34}, "structure": {"cell": {"a": 3.125, "b": 3.229, "c": 8.585}, "sites": [["Nb", "2a", 0, 0, 0], ["W", "2b", 0.5, 0, 0.29], ["B", "2a", 0, 0, 0.7076], ["B", "2b", 0.5, 0, 0.5885]], "relaxed_in": "r²SCAN", "starting_structure": "a calculated one from the Materials Project"}, "ground_state": {"method": "r²SCAN", "program": "dft", "energy_above_hull_meV_per_atom": 0, "magnetic_order": "none"}, "notes_on_the_results": {"notes": ["The free electrons' plasma energy is 6.25 eV (6.5 along a, 5.5 along b and 6.7 along c). The plasmon is given for light polarised along c, where the crystal conducts best. That polarisation's ε₁ first rises through zero at 2.16 eV, but with an ε₂ of 14 that is too damped to count as a plasmon. That polarisation has no plasmon up to 24 eV.", "Up to 8 eV, the mean ε₂ of the transitions between bands has a local peak of 15 at 4.8 eV. For light polarised along c, the ε₂ of the transitions between bands is already over 1 at 0.3 eV, the lowest energy that is looked at, so no onset is given.", "At 633 nm, by axis, ε is −8.4 + 19i along a, 7.4 + 20i along b and −2.1 + 15i along c. Depending on the polarisation, it reflects 63% along a, 49% along b and 52% along c, a contrast of 14 points.", "The absorption of a small sphere of it in water has no strong, clear peak between 0.5 and 5 eV, but rises to 32 μm² per μm³ by 5 eV. The sphere's plasmon needs ε₁ near −3.5 and a small ε₂.", "From 4.97 eV to 6.28 eV, ε₁ is negative for one polarisation and positive for another, and that is the widest of several such stretches. But to count as hyperbolic it has to be larger in size than ε₂ in both, and no such range is 0.05 eV wide. Within that stretch it comes nearest at 5.40 eV, where ε is 1.3 + 14i along a, −2.3 + 14i along b and 2.1 + 13i along c."]}, "run_times": {"this_property": ["r²SCAN single point with independent-particle optics (4 atoms, 1,350 k-points, 26 empty bands): 8.2 min on 4 vCPUs (AMD EPYC)."]}}